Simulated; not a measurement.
{"series": "Loss of SiH3 from Hf(SiH3)Z3 as a radical, in the gas", "what_changes": "the ligand Z, which stays", "about": "These values are gathered from the members' own records, and the series may have further members that aren't given here. A pair of members is compared in the methods that have both. The methods disagree on it if two put it in opposite orders, each by more than any stated margin, and it's otherwise too close to tell if one is within that margin. Signs are counted likewise. A percentage is null where the mean size is within the margin. Agreement between methods doesn't show that they're right.", "quantities": [{"quantity": "the reaction's enthalpy at 298 K, in kJ/mol", "methods_and_checks": ["Single points, in Gaussian bases, on PBE0-D3(BJ) structures, with shared vibrational and spin–orbit terms. CCSD(T) is in a triple-zeta basis, with MP2's correction to quadruple zeta. A member may never have been made. The check that follows covers only the members that are marked as within it. On 30 measured transition metals' bond enthalpies (nearly all to F, Cl or methyl, and none of them to Zr or Hf), ωB97M-V is off by a mean of 18 kJ/mol (4.8%), and passes the marks that were set beforehand."], "members": [{"member": "Hf(SiH3)4 (Z = SiH3, silyl)", "ωB97M-V": 248.0, "PBE0-D3(BJ)": 243.9, "r²SCAN-D4": 236.5, "ωB97M(2)": 250.8, "CCSD(T)": 251.7}, {"member": "Hf(SiH3)Cl3 (Z = Cl)", "ωB97M-V": 256.6, "PBE0-D3(BJ)": 251.3, "r²SCAN-D4": 240.5, "ωB97M(2)": 255.9, "CCSD(T)": 255.1}, {"member": "Hf(SiH3)(NMe2)3 (Z = NMe2, dimethylamido)", "ωB97M-V": 307.1, "PBE0-D3(BJ)": 293.8, "r²SCAN-D4": 281.4, "ωB97M(2)": 304.6, "CCSD(T)": 301.2}, {"member": "Hf(SiH3)(OMe)3 (Z = OMe, methoxo)", "ωB97M-V": 283.6, "PBE0-D3(BJ)": 272.1, "r²SCAN-D4": 260.0, "ωB97M(2)": 279.3, "CCSD(T)": 279.1}], "agreement": {"margin": 4.0, "all methods": {"on_each_member's_sign": {"agree": 4, "disagree": 0}, "on_each_pair's_order": {"agree": 5, "disagree": 0, "too_close_to_tell": 1}}, "PBE0-D3(BJ) against ωB97M-V": {"on_each_member's_sign": {"agree": 4, "disagree": 0}, "on_each_pair's_order": {"agree": 6, "disagree": 0}, "mean_difference": -8.55, "mean_absolute_difference_as_percent_of_the_mean_size": 3.1, "mean_absolute_difference_in_changes_between_members_as_percent_of_their_mean_size": 16.5}, "r²SCAN-D4 against ωB97M-V": {"on_each_member's_sign": {"agree": 4, "disagree": 0}, "on_each_pair's_order": {"agree": 5, "disagree": 0, "too_close_to_tell": 1}, "mean_difference": -19.2, "mean_absolute_difference_as_percent_of_the_mean_size": 7.0, "mean_absolute_difference_in_changes_between_members_as_percent_of_their_mean_size": 24.5}, "ωB97M(2) against ωB97M-V": {"on_each_member's_sign": {"agree": 4, "disagree": 0}, "on_each_pair's_order": {"agree": 6, "disagree": 0}, "mean_difference": -1.18, "mean_absolute_difference_as_percent_of_the_mean_size": 0.9, "mean_absolute_difference_in_changes_between_members_as_percent_of_their_mean_size": 11.3}, "CCSD(T) against ωB97M-V": {"on_each_member's_sign": {"agree": 4, "disagree": 0}, "on_each_pair's_order": {"agree": 5, "disagree": 0, "too_close_to_tell": 1}, "mean_difference": -2.05, "mean_absolute_difference_as_percent_of_the_mean_size": 1.4, "mean_absolute_difference_in_changes_between_members_as_percent_of_their_mean_size": 15.6}}}, {"quantity": "the length of the bond that breaks, in Å", "methods_and_checks": ["Relaxed in PBE0-D3(BJ), in the DFT code. On 33 measured gas-phase bond lengths, PBE0-D3(BJ) is off by a mean of 0.009 Å (0.5%), and passes the marks that were set beforehand."], "members": [{"member": "Hf(SiH3)4 (Z = SiH3, silyl)", "PBE0-D3(BJ)": 2.728}, {"member": "Hf(SiH3)Cl3 (Z = Cl)", "PBE0-D3(BJ)": 2.707}, {"member": "Hf(SiH3)(NMe2)3 (Z = NMe2, dimethylamido)", "PBE0-D3(BJ)": 2.749}, {"member": "Hf(SiH3)(OMe)3 (Z = OMe, methoxo)", "PBE0-D3(BJ)": 2.744}]}]}